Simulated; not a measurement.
{"guest": "Br", "face": "Ru(0001)", "about": "Br in place of Ru, from the face inwards. That bears on whether it gathers at the face of a growing film of Ru, or is buried in it. The face was cut from the crystal with a = 2.71, c = 4.28 Å.", "method": "Plane-wave PAW DFT in VASP 6.6.1, with its usual datasets at 450 eV. rev-vdW-DF2 made the structures, from the proposals of the learned potential PET-MAD. RPBE, BEEF-vdW and r²SCAN+rVV10 are single points on those, with all lengths scaled to each one's own lattice. The face is an ideal one, in a small cell with no other defect, and energies are electronic unless they say otherwise. The slab is Ru54, 10.6 Å thick with its lowest 18 atoms held, in a cell of 0.57 nm² by 24.2 Å. Its k-mesh is 3×3 for structures and 4×4 shifted for energies, which are extrapolated from a Gaussian smearing of 0.2 eV, and have a dipole correction. The slab's runs have no spin, and each state was tested for a magnet from one start in rev-vdW-DF2. Against rev-vdW-DF2's, lengths are +0.9% in RPBE, +0.8% in BEEF-vdW, -0.3% in r²SCAN+rVV10. The guest is counted from HBr less ½ H2, in the gas, and the atom that it replaces from solid Ru.", "search": "One Ru atom was replaced in each of 3 of its planes. At each site, PET-MAD relaxed 32 starts up to 1.5 Å off the site, and DFT the lowest one or two that stayed within 2.4 Å of it and left the other atoms on theirs. Any structure in which whole planes of the film had slid was set aside, even if lower, since these values are for the unfaulted film. The guest may be lower between the atoms, on top of the face, or where a neighbour has filled the site, none of which is sought here, and nor is any barrier.", "known_errors": ["Our check against measurements, mostly quoted ones, had only lone atoms in pure metals, with no halogen and only two on a lattice site. It added the interstitials' zero-point energies. For the deepest H's energy against the enthalpy of solution in the bulk, in 14 cases (H), rev-vdW-DF2 was off by a mean 0.11 eV (24% of their mean size), and by 21% in the changes between them, which met our mark. The first figure is 42% in RPBE, 52% in BEEF-vdW and 23% in r²SCAN+rVV10. For the face's state against the deepest, beside the enthalpy of segregation, in 15 cases (C, S, Si and H), rev-vdW-DF2 was off by a mean 0.29 eV (23% of their mean size), and by 56% in the changes between them, which missed our mark. The first figure is 25% in RPBE, 25% in BEEF-vdW and 30% in r²SCAN+rVV10. Those on a lattice site were off by 0.70 eV (50%) and 0.75 eV (79%), against measurements that we had marked beforehand as weak.", "In random samples, the differences between a case's states and tops moved by a mean 0.01 eV (1% of their mean size) and at most 0.10 eV, in 174 cases, with two more k-points each way in rev-vdW-DF2. Lone atoms' formation energies then moved by a mean 0.01 eV (1% of their mean size) and at most 0.14 eV, in 171 cases. The Bader charges' grid wasn't tested.", "Our DFT code, a second code with its own datasets, differed on the energies between states and tops by a mean 0.02 eV (1% of their mean size) and at most 0.14 eV, in 122 cases, and in r²SCAN+rVV10 by a mean 0.02 eV (1% of their mean size) and at most 0.15 eV, in 122 cases. It didn't repeat the formation energies.", "On lattice sites, a larger slab moved those differences in rev-vdW-DF2 by a mean 0.11 eV (13% of their mean size) and at most 0.53 eV, in 18 cases, and the formation energies by a mean 0.09 eV (5% of their mean size) and at most 0.59 eV, in 20 cases.", "Between the atoms, a larger slab moved those differences in rev-vdW-DF2 by a mean 0.08 eV (4% of their mean size) and at most 0.37 eV, in 9 cases, and the formation energies by a mean 0.05 eV (4% of their mean size) and at most 0.20 eV, in 9 cases.", "With three times the starts, on the same potential, 1 of 119 states and 1 of 15 tops were new or over 0.05 eV lower."], "sites": [{"site_under_the_outermost_atoms_Å": 0.0, "the_guest_lies": "beside or over the vacancy, rather than in it", "formation_energy_eV": {"rev-vdW-DF2": -0.6, "RPBE": -0.15, "BEEF-vdW": -0.5, "r²SCAN+rVV10": -0.66, "range": "0.51 eV, 107% of their mean size", "signs": "agree"}, "energy_over_that_at_4.2_Å_eV": {"rev-vdW-DF2": -4.73, "RPBE": -4.89, "BEEF-vdW": -4.82, "r²SCAN+rVV10": -5.2, "range": "0.47 eV, 10% of their mean size", "signs": "agree"}, "in_rev-vdW-DF2": {"move_off_the_site_Å": 2.14, "height_over_the_clean_face's_outermost_atoms_Å": 1.75, "nearest_neighbours_Å": {"Ru": [2.51, 2.51]}, "bader_charge_e": -0.33, "largest_move_of_a_film_atom_Å": 0.09, "it_and_its_neighbours_Å": "Br 0.00 0.00 1.75; Ru 0.29 1.81 0.03; Ru 1.71 -0.66 0.03"}}, {"site_under_the_outermost_atoms_Å": 2.1, "the_guest_lies": "in the site", "formation_energy_eV": {"rev-vdW-DF2": 4.34, "RPBE": 4.95, "BEEF-vdW": 4.5, "r²SCAN+rVV10": 4.76, "range": "0.61 eV, 13% of their mean size", "signs": "agree"}, "energy_over_that_at_4.2_Å_eV": {"rev-vdW-DF2": 0.21, "RPBE": 0.21, "BEEF-vdW": 0.18, "r²SCAN+rVV10": 0.22, "range": "0.04 eV, 20% of their mean size", "signs": "agree"}, "in_rev-vdW-DF2": {"move_off_the_site_Å": 0.19, "height_over_the_clean_face's_outermost_atoms_Å": -2.24, "nearest_neighbours_Å": {"Ru": [2.55, 2.56, 2.56, 2.78, 2.78, 2.78, 2.78, 2.78, 2.78, 2.81, 2.81, 2.81]}, "bader_charge_e": -0.17, "largest_move_of_a_film_atom_Å": 0.08, "it_and_its_neighbours_Å": "Br 0.00 0.00 -2.24; Ru 1.40 -0.81 -4.22; Ru -1.40 -0.81 -4.22; Ru 0.00 1.62 -4.22; Ru -2.77 0.01 -2.02; Ru -1.38 -2.40 -2.02; Ru -1.39 2.40 -2.02; Ru 1.38 -2.40 -2.02; Ru 1.39 2.40 -2.02; Ru 2.77 0.01 -2.02; Ru -1.40 -0.81 0.05; Ru 0.00 1.62 0.05; Ru 1.41 -0.81 0.05"}}, {"site_under_the_outermost_atoms_Å": 4.2, "the_guest_lies": "in the site", "formation_energy_eV": {"rev-vdW-DF2": 4.13, "RPBE": 4.74, "BEEF-vdW": 4.32, "r²SCAN+rVV10": 4.54, "range": "0.61 eV, 14% of their mean size", "signs": "agree"}, "in_rev-vdW-DF2": {"move_off_the_site_Å": 0.18, "height_over_the_clean_face's_outermost_atoms_Å": -4.38, "nearest_neighbours_Å": {"Ru": [2.58, 2.58, 2.58, 2.79, 2.79, 2.79, 2.79, 2.79, 2.79, 2.88, 2.88, 2.88]}, "bader_charge_e": -0.23, "largest_move_of_a_film_atom_Å": 0.1, "it_and_its_neighbours_Å": "Br 0.00 0.00 -4.38; Ru 1.40 0.81 -6.39; Ru -1.40 0.81 -6.39; Ru 0.00 -1.62 -6.39; Ru 1.39 -2.41 -4.16; Ru 2.78 0.00 -4.16; Ru -1.39 -2.41 -4.16; Ru 1.39 2.41 -4.16; Ru -2.78 0.00 -4.16; Ru -1.39 2.41 -4.16; Ru 0.00 -1.57 -1.96; Ru 1.36 0.79 -1.96; Ru -1.36 0.79 -1.96"}}], "run_times": ["a search with the learned potential PET-MAD, 4 runs (54 atoms): 44 to 74 s each on 16 vCPUs (AMD EPYC).", "rev-vdW-DF2 single point on a slab in our DFT code, 4 runs (54 atoms): 114 to 306 s each on 16 vCPUs (Intel Xeon).", "r²SCAN+rVV10 single point on a slab in our DFT code, 4 runs (54 atoms): 266 to 917 s each on 16 vCPUs (Intel Xeon)."]}